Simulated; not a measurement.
{"formula": "Ag4CoF7", "space_group": "P-1", "property": "magnetic ordering temperature, exchange couplings and magnons", "method": {"name": "r²SCAN+U (U = 2.3 eV on Co) fit to collinear orders' energies, with a classical Monte Carlo", "program": "The DFT code and UppASD 6.0.2", "known_error": "On oxides and fluorides with a U it was mostly too low, and came within a quarter of the measured ordering temperature for 7 of 9 in our first test but only 1 of 11 in a second, where it gave 0.1 to 2 times the measured one, and it was far too high for a ferromagnetic iodide."}, "notes": ["The couplings are from the energies of collinear orders, with the relaxed crystal held. 14 runs were made, in cells of up to 48 atoms. The k-meshes have 30 to 60 points.", "The Curie–Weiss temperature is much rougher than an ordering temperature, and can have the wrong sign where couplings compete.", "A coupling's neighbours are the number of such pairs that an atom of its first site has, on average.", "With the same couplings, quantum spins S would have mean-field and Curie–Weiss temperatures (S + 1)/S times as large as these classical ones.", "With a U the couplings and magnons may still be too strong. Classical spins order too low, which can hide that in the temperature.", "The remaining notes are on the crystal's structure and ground state.", "In our tests on five chlorides and bromides, the gap in r²SCAN with a U was up to 1.5 eV too narrow. We have tested no fluoride, whose gap may be several eV too narrow.", "r²SCAN+U can choose the wrong magnetic order, or give one to a crystal that really has none."], "caution": "Some of these results are doubtful; see the notes after them.", "values": {"neel_temperature_K": null, "mean_field_temperature_K": 180, "curie_weiss_temperature_K": -186, "model_keeps_the_order": true, "magnon_bandwidth_meV": 23, "fastest_magnon_speed_km_per_s": 14, "mean_spins_with_what_they_induce_μB": {"Co": 4.0}, "chief_couplings": [{"pair": "Co–Co", "distance_Å": 3.98, "neighbours": 2, "spins": "opposed", "J_meV": -23.4}, {"pair": "Co–Co", "distance_Å": 5.31, "neighbours": 2, "spins": "parallel", "J_meV": -0.13}, {"pair": "Co–Co", "distance_Å": 6.59, "neighbours": 2, "spins": "opposed", "J_meV": -0.29}, {"pair": "Co–Co", "distance_Å": 7.96, "neighbours": 2, "spins": "parallel", "J_meV": -0.21}]}, "structure": {"cell": {"a": 3.981, "b": 5.311, "c": 8.082, "alpha": 79.2, "beta": 81.53, "gamma": 89.22}, "sites": [["Ag", "2i", 0.2518, 0.811, 0.3981], ["Ag", "2i", 0.4609, 0.4211, 0.184], ["Co", "1a", 0, 0, 0], ["F", "1d", 0.5, 0, 0], ["F", "2i", 0.0294, 0.3376, 0.8629], ["F", "2i", 0.06, 0.8749, 0.7966], ["F", "2i", 0.2948, 0.2732, 0.4725]], "relaxed_in": "r²SCAN+U (U = 2.3 eV on Co)", "starting_structure": "a calculated one from the Alexandria database"}, "ground_state": {"method": "r²SCAN+U", "program": "dft", "energy_above_hull_meV_per_atom": 35, "magnetic_order": "antiferromagnetic"}, "notes_on_the_results": {"notes": ["They are fitted to E = −Σ J e·e over pairs of unit vectors, so a positive J favours parallel spins. There are 5 couplings, out to 8.1 Å, which take in those of longer bonds. Of the couplings, 1 is too small to tell from none, and taken as none. The fit has no separate term for one bond within that reach, at 6.68 Å, so its coupling is either missing or taken in by others. The fit misses the energies by 0.07 meV per spin, where those energies span 47 meV per spin.", "All of one atom's couplings add up to: Co +46.6 meV. In such a sum each counts as positive where it favours this order. In the model, parallel spins lie 47 meV per spin above this order, with the structure held.", "In the model this order is stable against every small turn, so no spiral, canting or other order lies lower.", "In a classical Monte Carlo (UppASD) it orders at 16 K, against 180 K in mean field. Its couplings of over a twentieth of the strongest join the spins only into chains. The Monte Carlo's figure then rests on what little holds the order together, and on the shape of the sample that was simulated, so it isn't given as a value. Whether and where the real crystal orders would also depend on quantum fluctuations and on the anisotropy, which is left out.", "The magnons are from linear spin-wave theory without anisotropy. The long waves' speed in the slowest direction couldn't be settled.", "The remaining notes are on the crystal's structure and ground state.", "The crystal's relaxation began in space group C2/m with 12 atoms in the primitive cell, and didn't keep that symmetry."]}, "run_times": {"this_property": ["r²SCAN+U single point, 14 runs (spin-polarised): from 21 s (24 atoms, 60 k-points) to 86 s (48 atoms, 36 k-points) on 16 vCPUs (AMD EPYC), summing to 12 min.", "UppASD, classical Heisenberg Monte Carlo temperature scan with the model's ground state and spin waves (2 spins and 8 couplings per cell, supercells of some thousands of spins): 46 s on 16 vCPUs (AMD EPYC).", "Together these used 3.3 vCPU-hours."]}}